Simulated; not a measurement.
{"formula": "RbLi2(BH4)3", "space_group": "P6_222", "property": "piezoelectric response", "method": {"name": "r²SCAN, from the Berry phases and stresses of strained cells, the Born charges and the vibrations at Γ, at 0 K", "program": "dft", "known_error": "In our tests of r²SCAN on three crystals like wurtzite, d₃₃ was 2 to 20% from the measured one, and a soft crystal's coefficients, or those whose electrons' and atoms' parts largely cancel, can be much further off."}, "notes": ["The remaining notes are on the crystal's structure and ground state.", "The gap in r²SCAN is typically 20 to 30% too narrow, by our tests."], "structure": {"cell": {"a": 7.314, "c": 11.61}, "sites": [["Rb", "3c", 0.5, 0, 0], ["Li", "6i", 0.1345, 0.269, 0], ["B", "3b", 0, 0, 0.5], ["B", "6f", 0.5, 0, 0.2946], ["H", "12k", 0.0395, 0.1524, 0.7739], ["H", "12k", 0.0769, 0.4226, 0.3091], ["H", "12k", 0.1403, 0.507, 0.9011]], "relaxed_in": "r²SCAN", "starting_structure": "a calculated one from the Materials Cloud three-dimensional crystals database, as copied in the data set Massive Atomic Diversity"}, "values": {"largest_longitudinal_e_C_per_m2": null, "largest_longitudinal_d_pC_per_N": null, "largest_shear_d_pC_per_N": null, "size_of_hydrostatic_d_pC_per_N": null, "largest_longitudinal_g_mV_m_per_N": null, "largest_thickness_coupling_k2_percent": null, "largest_shear_thickness_coupling_k2_percent": null, "largest_clamped_film_e31f_C_per_m2": null, "largest_harvesting_figure_GPa": null, "e_C_per_m2": null, "d_pC_per_N": null}, "ground_state": {"method": "r²SCAN", "program": "dft", "energy_above_hull_meV_per_atom": 7, "magnetic_order": "none"}, "notes_on_the_results": {"notes": ["No reliable coefficients were found. A vibration at Γ is imaginary, at 276i cm⁻¹, so in r²SCAN the crystal would distort, unless zero-point motion or heat holds it. The response to a strain is given only at a minimum. That vibration's kinetic energy is 96% H. Moving the atoms along the vibration at 276i cm⁻¹ would lower the space group to P3_212."]}, "run_times": {"this_property": ["r²SCAN DFPT Γ-point phonons, permittivity and Born charges with their ground state (54 atoms, 32 k-points, further k-points of its own for the field's response): 98 s on 16 vCPUs (AMD EPYC)."]}}